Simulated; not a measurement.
{"step": "Ru(Me-amd)2(CO)2* → Ru(Me-amd)(CO)2* + Me-amd*", "covered_by": "H*, 20 in the cell, or 11.8 a nm²", "abbreviations": {"Me-amd": "N,N'-dimethylacetamidinate, C4H9N2"}, "face": "Ru(10-15)", "about": "Part of a network of reactions for the thermal atomic layer deposition of Ru on itself. The slab was cut from the crystal at rev-vdW-DF2's lattice (a = 2.711, c = 4.276 Å), and is 7.2 Å thick, with its lowest 50% of atoms held. It has narrow (0001) terraces, between steps of both close-packed sorts. In rev-vdW-DF2's tests of this slab with Cl, CO and an adatom, a finer k-mesh than the energies' moved an energy of adsorption by up to 0.01 eV (0.6%), a wider cell (where the site was the same) by 0.01 eV (0.6%), and more held layers by 0.13 eV (7.0%), where the percentages are of those energies' mean size.", "method": "Plane-wave PAW DFT in our DFT code. rev-vdW-DF2 made the structures and vibrations, from starts that learned potentials proposed, and r²SCAN+rVV10, optB88-vdW and RPBE are single points on those structures. optB88-vdW is close kin to rev-vdW-DF2, so their agreement shows little. RPBE has no dispersion, so it binds large fragments too weakly, to the slab and to each other. A star marks what is adsorbed. Energies are electronic, with no zero-point energy unless they say so. PET-MAD ran with D3 dispersion. The slab is Ru100, with its lowest 50 atoms held, in a cell of 1.69 nm² by 25 Å, with a dipole correction. Its k-mesh is 2×2 shifted for structures and 2×2 shifted for energies, which are extrapolated from a Gaussian smearing of 0.2 eV. Each energy had a search for lower electronic states. rev-vdW-DF2's also tested for a magnet, and the other methods have spin only where it found one. In a bond or a structure the slab's atoms are marked (s) and the layer's (l), and z is from the slab's highest atom under the layer alone. Atoms count as bonded within 1.22 times the sum of their covalent radii plus 0.1 Å, and hollows of different stacking aren't told apart. Wavenumbers are with the slab held still, so by the reduced mass the stretch of a bond to one of its atoms is too low, by up to about half where that atom is much the lighter. The layer is held still too, so the stretch of a heavy atom's bond to one of its light atoms can be several times too low. The layer's copies are spectators, and whatever the equation names is added to them. Every structure has that same count, which stay whole on the slab but are arranged anew, and its energy is taken against the layer alone, as its own search arranged it, which needn't be the lowest way. What is added can squeeze the spectators into the rest of a small cell, which can cost more than on a wide face at this coverage. Only a metal atom that is added, bare or in a complex, may bond to spectators, and not if one of its ligands is their like. Any other bond to one counts as another species, and so as another step. Whether such a layer would form, or last at a process's temperature, isn't tested here. Each reactant and product is at its lowest found, in a cell of its own with the whole layer. But Ru(Me-amd)2(CO)2* was sought by landing the free molecule, so a lower form may lie behind a barrier. A path may pass through such a form, and the values still count from the given one.", "the_layer_alone_in_rev-vdW-DF2": {"copies_by_their_bonds": {"H to 3 Ru": 10, "H to 2 Ru": 10}}, "search": "The learned potential PET-MAD began 32 scans, tried tops in 64 further arrangements of the spectators, and refined the lowest. Another search began from a low pose of Ru(Me-amd)2(CO)2* that DFT had relaxed, and DFT also tried pulling that apart. DFT tried only the lowest few paths, and a lower one may exist. Moves between sites, of the spectators too, are taken to be faster than the step.", "known_errors": ["Against 15 barriers of small molecules on Ru, Rh, Ir and NiAl, derived from measurements (three are those of functionals that match molecular beams, one of them RPBE), the mean absolute error was 0.41 eV (46% of the mean size) in rev-vdW-DF2, 0.50 (55%) in r²SCAN+rVV10, 0.35 (39%) in optB88-vdW and 0.16 (18%) in RPBE. On average rev-vdW-DF2 put the 7 from the gas 0.56 eV (77%) too low, the 5 splittings on the surface 0.29 eV (31%) too low and the 3 recombinations 0.28 eV (22%) too high. In rev-vdW-DF2, 29 differences between them of over 0.2 eV (0.87 on average) were 58% off, and 86% had the right sign. So rev-vdW-DF2 missed our pass mark (0.2 eV and 25%, with differences under 50% off and 85% right in sign). RPBE met it. Trends between faces are barely tested. No measured case had a halogen, a precursor or a large ligand, or was on Mo or a silicide.", "In all 26 whole reactions that were checked against tabulated enthalpies (of metal halides, carbonyls and RuO₄), all four methods put the way from the gaseous precursor to the film too far uphill, by a mean 1.6 to 1.9 eV a molecule (47% to 57% of the mean size). Their spread doesn't show this error, and how it's shared among the steps is unknown.", "That check is of clean faces. Among spectators only two values were checked, water's binding among O on Ru and CO's barrier to burning among O on Rh (with 0.44 of a layer, against the measured 0.5), and the mean absolute error was 0.18 eV (20% of the mean size) in rev-vdW-DF2, 0.33 (37%) in r²SCAN+rVV10, 0.18 (21%) in optB88-vdW and 0.27 (30%) in RPBE. These are too few for a pass.", "A lower arrangement may exist. A fragment that is no step's reactant has seldom had such a start.", "Of 161 random states and tops on covered faces, a search twice as long from another seed found one lower by over 0.1 eV for 29 (18%), by 1.12 eV at most, and only a higher one for 25. It found one for 1 of the 2 that had none.", "In 14 random cases with no spin in the narrower cells, VASP's r²SCAN+rVV10 gave the saddles' heights over their two ends within 0.008 eV of this program's on average (1.0% of their mean size), and 0.04 eV at worst."], "outcome": "The top is a saddle that was converged on DFT's forces, with a negative curvature along its mode. DFT relaxations from its two sides gave the structures before and after it. Those could stop at 0.05 eV/Å, so either may be a shelf and no true minimum.", "top_above_the_reactants_eV": {"covered": {"rev-vdW-DF2": 0.63, "r²SCAN+rVV10": 0.63, "optB88-vdW": 0.49, "RPBE": 0.4, "range": "0.23 eV, 43% of their mean size (0.14 eV without RPBE)"}, "clean": {"rev-vdW-DF2": 0.14, "r²SCAN+rVV10": 0.12, "optB88-vdW": 0.08, "RPBE": 0.04}}, "top_above_the_free_molecule_eV": {"covered": {"rev-vdW-DF2": -3.64, "r²SCAN+rVV10": -4.45, "optB88-vdW": -3.38, "RPBE": 0.46, "range": "4.91 eV, 165% of their mean size (1.07 eV without RPBE)", "signs": "differ, but only by RPBE's"}, "clean": {"rev-vdW-DF2": -5.53, "r²SCAN+rVV10": -6.32, "optB88-vdW": -5.47, "RPBE": -1.84}}, "rise_of_the_top_from_the_clean_face_eV": {"rev-vdW-DF2": 1.89, "r²SCAN+rVV10": 1.88, "optB88-vdW": 2.09, "RPBE": 2.3, "range": "0.42 eV, 21% of their mean size (0.21 eV without RPBE)", "signs": "agree"}, "rates": {"about": "By transition-state theory, at kT/h over the highest in free energy of the top and the two sides, with no tunnelling, diffusion or count of equivalent paths. Where two fragments meet, a constant is per site, and is to be multiplied by both coverages. The adsorbate's atoms vibrate harmonically on a rigid slab, with imaginary modes and those under 50 cm⁻¹ raised to that, which understates the entropy of what is loosely bound. They leave out the layer's own vibrations and the entropy of its arrangements. The products apart have no energy here, so no rise to them is counted.", "°C": [200, 300, 400], "forward": {"rev-vdW-DF2_zero_point_change_to_the_top_eV": 0.0, "rev-vdW-DF2_prefactor_over_the_top_at_300_°C_per_s": "1.2e+13", "log10_rate_constant_per_s": {"rev-vdW-DF2": [6.4, 7.6, 8.4], "r²SCAN+rVV10": [6.4, 7.6, 8.5], "optB88-vdW": [7.8, 8.8, 9.5], "RPBE": [8.8, 9.6, 10.1], "range": [2.4, 2.0, 1.7], "range_without_RPBE": [1.4, 1.2, 1.1]}}, "from_the_gas": {"about": "Of an ideal gas that is trapped at every collision, and then either leaves or takes this step, on 15 sites a nm². It assumes a free way to where the path begins, which may be a ready hole in the layer, so the real chance may be orders of magnitude lower.", "collisions_per_site_and_s_at_10_Pa": [4500.0, 4100.0, 3700.0], "log10_chance_per_collision_if_the_way_in_is_free": {"rev-vdW-DF2": [0.0, 0.0, 0.0], "r²SCAN+rVV10": [0.0, 0.0, 0.0], "optB88-vdW": [0.0, 0.0, 0.0], "RPBE": [-18.0, -17.1, -16.4], "range": [18.0, 17.1, 16.4], "range_without_RPBE": [0.0, 0.0, 0.0]}}}, "in_rev-vdW-DF2": {"apart": {"Ru(Me-amd)2(CO)2*": "Ru to 2 Ru; N to 1 Ru (×3); C to 1 Ru (×2); N to 2 Ru; C to 2 Ru; O to 1 Ru"}, "along_the_path": {"before": {"eV_against_the_top_on_the_structures_mesh": -0.27, "parting_Ru1–N21_Å": 2.16, "bonded": "Ru to 2 Ru; N to 1 Ru (×3); C to 1 Ru (×3); N to 2 Ru; O to 1 Ru"}, "top": {"eV_against_the_top_on_the_structures_mesh": 0.0, "parting_Ru1–N21_Å": 2.34, "bonded": "Ru to 2 Ru; N to 1 Ru (×3); C to 1 Ru (×2); N to 2 Ru; C to 2 Ru; O to 1 Ru"}, "after": {"eV_against_the_top_on_the_structures_mesh": -0.37, "parting_Ru1–N21_Å": 3.29, "bonded": "Ru to 5 Ru; N to 1 Ru (×3); C to 1 Ru (×3); N to 2 Ru"}}, "at_the_top": {"bonds_to_the_slab_Å": {"Ru1–Ru(s)": [2.93, 2.97], "N6–Ru(s)": [2.1], "C7–Ru(s)": [2.14], "N12–Ru(s)": [2.02], "N21–Ru(s)": [2.38], "C22–Ru(s)": [2.21], "N27–Ru(s)": [2.05, 2.31], "C32–Ru(s)": [2.05, 2.54], "O33–Ru(s)": [2.22]}, "own_bonds_Å": {"Ru1–N6": 2.06, "C2–N6": 1.46, "N6–C7": 1.41, "C7–C8": 1.5, "Ru1–N12": 2.42, "C7–N12": 1.44, "N12–C13": 1.47, "Ru1–N21": 2.34, "C17–N21": 1.48, "N21–C22": 1.4, "C22–C23": 1.5, "C22–N27": 1.37, "N27–C28": 1.47, "Ru1–C32": 1.95, "C32–O33": 1.25, "Ru1–C34": 1.84, "C34–O35": 1.17}, "bader_charge_e": -0.91, "bader_charges_e": {"Ru1": 0.83, "C2": 0.32, "N6": -0.99, "C7": 0.57, "C8": 0.03, "N12": -0.99, "C13": 0.32, "C17": 0.29, "N21": -0.99, "C22": 0.74, "C23": 0.03, "N27": -1.03, "C28": 0.31, "C32": 0.5, "O33": -1.09, "C34": 0.89, "O35": -1.13}, "work_function_eV": {"the_layer_alone": 5.53, "with_it": 4.09}, "wavenumbers_cm-1": "20 60 69 82 100 107 113 118 138 148 154 165 175 196 201 206 214 228 232 236 246 279 291 293 309 313 336 340 343 359 361 367 415 421 437 471 488 494 504 508 533 542 571 627 634 744 758 888 921 1001 1005 1005 1013 1070 1073 1079 1088 1089 1093 1096 1103 1126 1130 1205 1268 1284 1330 1353 1361 1385 1388 1392 1393 1412 1414 1417 1420 1425 1426 1433 1434 1436 1439 1446 1454 1457 1913 2908 2909 2916 2922 2923 2943 2967 2970 2991 2992 3001 3007 3033 3037 3040 3041 3046 3074", "to_the_nearest_spectators_Å": ["H20–H(l) 1.97", "H18–H(l) 2.27", "H29–H(l) 2.29"], "structure_Å": "Ru1 0.00 0.00 1.50; C2 -0.23 2.88 2.54; H3 -0.35 2.53 3.58; H4 -1.21 2.94 2.06; H5 0.21 3.90 2.54; N6 0.61 1.95 1.78; C7 1.98 1.80 2.07; C8 2.69 2.67 3.07; H9 2.37 3.71 2.97; H10 3.78 2.63 2.90; H11 2.49 2.34 4.11; N12 2.34 0.41 1.95; C13 3.08 -0.17 3.08; H14 3.26 -1.23 2.88; H15 4.06 0.31 3.22; H16 2.49 -0.08 4.02; C17 0.99 -2.81 2.16; H18 1.09 -3.90 2.11; H19 1.04 -2.48 3.21; H20 1.84 -2.37 1.62; N21 -0.26 -2.33 1.54; C22 -1.41 -2.90 2.10; C23 -1.37 -3.67 3.38; H24 -2.25 -4.32 3.47; H25 -1.36 -2.97 4.24; H26 -0.48 -4.31 3.44; N27 -2.61 -2.47 1.58; C28 -3.84 -2.80 2.30; H29 -4.68 -2.30 1.80; H30 -4.05 -3.88 2.30; H31 -3.78 -2.43 3.34; C32 -1.85 0.47 1.10; O33 -2.88 0.77 1.73; C34 -0.38 -0.20 3.29; O35 -0.72 -0.35 4.40; Ru(s) -0.28 -1.63 -0.92; Ru(s) -1.58 0.74 -0.91; Ru(s) 1.68 2.50 0.07; Ru(s) 2.92 0.13 0.04; Ru(s) -1.45 -3.79 0.08; Ru(s) -2.82 -1.48 -0.20; Ru(s) -4.10 0.90 -0.13; H(l) 1.44 -2.33 -0.31; H(l) 1.38 -5.38 0.41; H(l) -5.74 -3.07 -0.08"}}, "notes": ["The two faces' tops are bound in unlike ways, so their difference includes a change of path."], "doubts": ["The barrier to getting through the layer from the gas has no estimate here, and may be what limits this step.", "Some of these results are doubtful; see the notes after them."], "notes_on_the_results": {"doubts": ["In rev-vdW-DF2 2 of 6 starts of Ru(Me-amd)2(CO)2* didn't stay as they were. The lowest of those became Ru(Me-amd)(CO)2* + Me-amd*, 0.37 eV below the given state, which may be short-lived.", "In rev-vdW-DF2 1 of 4 starts of Ru(Me-amd)2(CO)2* on the clean face didn't stay as they were. The lowest of those became Ru(Me-amd)(CO)2* + Me-amd*, 0.19 eV below the given state, which may be short-lived.", "On a rigid slab the saddle has no imaginary mode, so its lowest one is left out of the rates."]}, "run_times": ["a search for a fragment's layers with the learned potential PET-MAD (140 atoms): 1,670 s on 16 vCPUs (AMD EPYC).", "anneals by molecular dynamics, and relaxations with a learned potential, and not DFT (120 atoms): 63 s on one shared H100.", "relaxations with a learned potential, and not DFT (120 atoms): 1 s on one shared H100.", "rev-vdW-DF2 relaxation of a slab in our DFT code, 4 runs (120 atoms): 158 to 213 s each on 16 vCPUs (AMD EPYC).", "rev-vdW-DF2 single point on a slab in our DFT code, with a search for lower electronic states, 4 runs (120 to 155 atoms): 68 to 2,007 s each on 16 vCPUs (AMD EPYC, Intel Xeon).", "a search for a fragment's poses with the learned potential PET-MAD (135 atoms): 2,408 s on 16 vCPUs (AMD EPYC).", "a search for a step's saddles with the learned potential PET-MAD, 3 runs (135 to 155 atoms): 2,359 to 3,134 s each on 16 vCPUs (AMD EPYC, Intel Xeon).", "a search for a fragment's poses among spectators with the learned potential PET-MAD (155 atoms): 2,841 s on 16 vCPUs (Intel Xeon).", "rev-vdW-DF2 search for a saddle and its ends in our DFT code, with the learned potential PET-MAD choosing the steps, 3 runs (155 atoms): 1,975 to 9,292 s each on 16 vCPUs (Intel Xeon).", "r²SCAN+rVV10 single point on a slab in our DFT code, with a search for lower electronic states, 2 runs (120 to 155 atoms): 395 to 481 s each on 16 vCPUs (AMD EPYC, Intel Xeon).", "optB88-vdW single point on a slab in our DFT code, with a search for lower electronic states, 2 runs (120 to 155 atoms): 85 to 112 s each on 16 vCPUs (AMD EPYC).", "RPBE single point on a slab in our DFT code, with a search for lower electronic states, 2 runs (120 to 155 atoms): 63 to 86 s each on 16 vCPUs (AMD EPYC).", "rev-vdW-DF2 force constants of an adsorbate by finite differences in our DFT code, 6 runs (155 atoms): 1,246 to 2,156 s each on 16 vCPUs (AMD EPYC, Intel Xeon)."]}